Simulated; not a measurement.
{"formula": "KBaRhH6", "space_group": "F-43m", "property": "refractive index and optical absorption", "method": {"name": "r²SCAN by independent particles, moved to HSE06's gap, without excitons, local fields, phonons or spin–orbit coupling", "program": "dft", "known_error": "In our tests on 54 crystals with direct gaps over 1.2 eV, it missed the refractive index measured below the gap by 3% on average, while Abbe numbers were about a quarter too high, and absorption near the edge was often only half the measured."}, "notes": ["If this gap lies between the filled and the empty d levels of Rh, excitations within that shell can absorb light far below it.", "The onsets share the error of HSE06's gap. In our tests on 13 compounds of Ru, Rh or Os without moments, to which it gave under 2.3 eV, HSE06's gap was always wider than the measured one, by 0.35 eV on average.", "The remaining notes are on the crystal's structure and ground state.", "The gap in r²SCAN is typically 20 to 30% too narrow, by our tests."], "values": {"refractive_index_at_long_wavelengths": 1.88, "electronic_permittivity": 3.54, "refractive_index_at_589_nm": 1.93, "abbe_number": 24, "onset_of_direct_absorption_at_1_per_μm_eV": 4.48, "onset_above_band_gap_eV": 0.15, "onset_of_direct_absorption_at_10_per_μm_eV": 4.84, "direct_absorption_at_589_nm_per_μm": 0, "efficiency_of_an_ideal_solar_cell_0.5_μm_thick_by_direct_absorption_percent": 0.0}, "structure": {"cell": {"a": 8.007}, "sites": [["K", "4a", 0, 0, 0], ["Ba", "4b", 0.5, 0.5, 0.5], ["Rh", "4c", 0.25, 0.25, 0.25], ["H", "24g", 0.0421, 0.25, 0.25]], "relaxed_in": "r²SCAN", "starting_structure": "a calculated one, made by putting other elements into a structure from the Materials Project or the Crystallography Open Database and relaxing it with the learned potential PET-OMat"}, "ground_state": {"method": "r²SCAN", "program": "dft", "energy_above_hull_meV_per_atom": 0, "magnetic_order": "none"}, "notes_on_the_results": {"notes": ["Every transition is moved up by 1.01 eV, which makes the least direct gap 4.32 eV, as in HSE06. That is also its band gap.", "The transition across r²SCAN's least direct gap, at X, is weak: its Kane energy 2|p|²/m is 0.02 eV, as a mean over polarisations. That is summed over the 2 transitions within about 0.03 eV of the lowest. The first transition at that point whose mean Kane energy is 1 eV or more lies 0.31 eV higher.", "Up to 11 eV, the mean ε₂, smoothed by 0.1 eV, has peaks of 5.6 at 5.8 eV, 5.8 at 6.5 eV, 4.0 at 7.8 eV and 3.4 at 10.2 eV."]}, "run_times": {"this_property": ["HSE06 single point (9 atoms, 4×4×4 k-mesh): 5 s on 16 vCPUs (AMD EPYC 9R45).", "r²SCAN single point with independent-particle optics (9 atoms, 5×5×5 k-mesh, 59 bands, k·p interpolation between the k-points): 24 s on 4 vCPUs (Intel Xeon).", "r²SCAN single point with independent-particle optics (9 atoms, 5×5×5 k-mesh, 1 k-point for the optics, 25 empty bands): 8 s on 4 vCPUs (Intel Xeon).", "Together these used 3.5 vCPU-minutes."]}}